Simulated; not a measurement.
{"series": "C in place of Ga at the dislocations of GaP", "what_changes": "the dislocation", "about": "These values are gathered from the members' own records, and the series may have further members that aren't given here. A pair of members is compared in the methods that have both. The methods disagree on it if two put it in opposite orders, each by more than any stated margin, and it's otherwise too close to tell if one is within that margin. Signs are counted likewise. A percentage is null where the mean size is within the margin. Agreement between methods doesn't show that they're right.", "quantities": [{"quantity": "the binding energy at the best place found, with the Fermi level at mid-gap unless a note says otherwise, in eV (positive for attraction)", "methods_and_checks": ["Plane-wave PAW DFT, on periodic arrays of dislocations 1 to 4 nm apart. r²SCAN relaxed the structures, and the other methods are single points. This kind of calculation missed its small check against measurements. In Si, r²SCAN binds neutral O 44% and neutral B 90% more strongly than measured, and neutral Au 53% more weakly, though measurements average over sites. A weaker check of sites, mostly against images of nitride alloys, passed with 9 of 10: in eight cases in GaN, AlN and diamond (four from one experiment) r²SCAN puts the solute on the observed side of the core, as its size alone would, and in GaN it picks the dislocation that gathers more Al, but not the one that gathers more Mg. Binding energies in other hosts, and the charge levels, are unchecked."], "members": [{"member": "90° Shockley partial (Ga core; double period)", "note": "Its charge is +1 at the core and +1 in the perfect crystal. The guest has left its site and is bonded to Ga, as when it changes places with a neighbour, both at the core and in the perfect crystal. Its record lists doubts.", "r²SCAN": 1.91, "HSE06": 1.97, "dielectric-dependent r²SCAN hybrid": 1.99}, {"member": "90° Shockley partial (P core; double period)", "note": "Its charge is −1 at the core and +1 in the perfect crystal. The guest has left its site and is bonded to Ga, as when it changes places with a neighbour, both at the core and in the perfect crystal. In r²SCAN the clean cell would itself take up charge at that Fermi level, so the neutral line isn't the true reference there. Its record lists other doubts.", "r²SCAN": 1.74, "HSE06": 1.58, "dielectric-dependent r²SCAN hybrid": 1.72}, {"member": "30° Shockley partial (Ga core)", "note": "Its charge is +1 at the core and +1 in the perfect crystal. The guest has left its site and is bonded to Ga, as when it changes places with a neighbour, both at the core and in the perfect crystal. Its record lists doubts.", "r²SCAN": 1.78, "HSE06": 1.84, "dielectric-dependent r²SCAN hybrid": 1.85}, {"member": "30° Shockley partial (P core)", "note": "Its charge is −1 at the core and +1 in the perfect crystal. The guest has left its site and is bonded to Ga, as when it changes places with a neighbour, but only in the perfect crystal. Its record lists doubts.", "r²SCAN": 1.08, "HSE06": 0.87, "dielectric-dependent r²SCAN hybrid": 1.05}, {"member": "perfect 60° dislocation (Ga core)", "note": "Its charge is −1 at the core and +1 in the perfect crystal. The guest has left its site and is bonded to Ga, as when it changes places with a neighbour, both at the core and in the perfect crystal. Its record lists doubts.", "r²SCAN": 3.29, "HSE06": 3.14, "dielectric-dependent r²SCAN hybrid": 3.32}, {"member": "perfect 60° dislocation (P core)", "note": "Its charge is +1 at the core and +1 in the perfect crystal. The guest has left its site and is bonded to Ga, as when it changes places with a neighbour, both at the core and in the perfect crystal. Its record lists doubts.", "r²SCAN": 1.88, "HSE06": 1.95, "dielectric-dependent r²SCAN hybrid": 1.96}, {"member": "Lomer edge dislocation (Ga core)", "note": "Its charge is +1 at the core and +1 in the perfect crystal. The guest has left its site and is bonded to Ga, as when it changes places with a neighbour, both at the core and in the perfect crystal. Its record lists doubts.", "r²SCAN": 2.45, "HSE06": 2.55, "dielectric-dependent r²SCAN hybrid": 2.54}, {"member": "Lomer edge dislocation (P core)", "note": "Its charge is +1 at the core and +1 in the perfect crystal. The guest has left its site and is bonded to Ga, as when it changes places with a neighbour, both at the core and in the perfect crystal. Its record lists doubts.", "r²SCAN": 1.84, "HSE06": 1.91, "dielectric-dependent r²SCAN hybrid": 1.9}, {"member": "perfect screw dislocation (glide set)", "note": "Its charge is −1 at the core and +1 in the perfect crystal. The guest has left its site and is bonded to Ga, as when it changes places with a neighbour, but only in the perfect crystal.", "r²SCAN": 1.61, "HSE06": 1.4, "dielectric-dependent r²SCAN hybrid": 1.58}], "agreement": {"margin": 0.03, "all methods": {"on_each_member's_sign": {"agree": 9, "disagree": 0}, "on_each_pair's_order": {"agree": 35, "disagree": 0, "too_close_to_tell": 1}}, "HSE06 against r²SCAN": {"on_each_member's_sign": {"agree": 9, "disagree": 0}, "on_each_pair's_order": {"agree": 35, "disagree": 0, "too_close_to_tell": 1}, "mean_difference": -0.0411, "mean_absolute_difference_as_percent_of_the_mean_size": 6.2, "mean_absolute_difference_in_changes_between_members_as_percent_of_their_mean_size": 23.3}, "dielectric-dependent r²SCAN hybrid against r²SCAN": {"on_each_member's_sign": {"agree": 9, "disagree": 0}, "on_each_pair's_order": {"agree": 35, "disagree": 0, "too_close_to_tell": 1}, "mean_difference": 0.0367, "mean_absolute_difference_as_percent_of_the_mean_size": 2.8, "mean_absolute_difference_in_changes_between_members_as_percent_of_their_mean_size": 8.9}}}]}